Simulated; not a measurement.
{"formula": "CsNa2InBr6", "space_group": "R3", "property": "electric field gradients and quadrupole couplings", "method": {"name": "r²SCAN+rVV10", "program": "dft", "known_error": "In our tests on 74 crystals, 83 quadrupole couplings of various elements lay typically 10% from the measured ones, and within 25% four times in five, though small ones can be far off."}, "notes": ["The gradients are for atoms at rest. Vzz is the tensor's principal value of largest size. A coupling is the size of eQVzz/h, for the isotope's tabulated quadrupole moment Q (Stone, IAEA, INDC(NDS)-0833, 2021). A site's number counts its element's sites in the structure's order.", "Spin–orbit coupling is left out, which can move the gradients at and beside In. In our tests it moved some heavy elements' by next to nothing, and Bi's in Bi₂Se₃ by over half.", "The remaining notes are on the crystal's structure and ground state.", "The gap of a halide in r²SCAN+rVV10 is typically 25 to 35% too narrow, by our tests."], "structure": {"cell": {"a": 7.434, "c": 20.443}, "sites": [["Cs", "3a", 0, 0, 0], ["Na", "3a", 0, 0, 0.2081], ["Na", "3a", 0, 0, 0.7348], ["In", "3a", 0, 0, 0.5466], ["Br", "9b", 0.0122, 0.3097, 0.473], ["Br", "9b", 0.1231, 0.7776, 0.2967]], "relaxed_in": "r²SCAN+rVV10", "starting_structure": "a calculated one from the Alexandria database"}, "values": {"sites": {"Cs": {"Vzz_1e21_V_per_m2": 7.42, "asymmetry": 0.0, "isotope": "133Cs", "quadrupole_coupling_size_MHz": 0.615, "highest_NQR_line_MHz": 0.132}, "Na1": {"Vzz_1e21_V_per_m2": 0.143, "asymmetry": 0.0, "isotope": "23Na", "quadrupole_coupling_size_MHz": 0.359, "highest_NQR_line_MHz": 0.18}, "Na2": {"Vzz_1e21_V_per_m2": -0.151, "asymmetry": 0.0, "isotope": "23Na", "quadrupole_coupling_size_MHz": 0.38, "highest_NQR_line_MHz": 0.19}, "In": {"Vzz_1e21_V_per_m2": -1.27, "asymmetry": 0.0, "isotope": "115In", "quadrupole_coupling_size_MHz": 23.8, "highest_NQR_line_MHz": 3.96}, "Br1": {"Vzz_1e21_V_per_m2": 26.2, "asymmetry": 0.3, "Vzz_axis": "towards a neighbouring In", "isotope": "79Br", "quadrupole_coupling_size_MHz": 196, "highest_NQR_line_MHz": 99.4}, "Br2": {"Vzz_1e21_V_per_m2": 21.8, "asymmetry": 0.27, "Vzz_axis": "towards a neighbouring In", "isotope": "79Br", "quadrupole_coupling_size_MHz": 163, "highest_NQR_line_MHz": 82.6}}}, "ground_state": {"method": "r²SCAN+rVV10", "program": "dft", "energy_above_hull_meV_per_atom": 67, "magnetic_order": "none"}, "notes_on_the_results": {"notes": ["By Löwdin's projections, Br1's p orbital along the axis of Vzz holds 1.67 electrons, and the two across it 1.92 each on average; Br2's p orbital along the axis of Vzz holds 1.68 electrons, and the two across it 1.89 each on average. These counts move charge from anions to cations, so they compare only between sites with like neighbours, and to about 0.03 electron. In our tests such counts followed large changes of a gradient, but not always those of about 10%."]}, "run_times": {"this_property": ["r²SCAN+rVV10 single point with electric field gradients (10 atoms, 5×5×5 k-mesh): 62 s on 4 vCPUs (Intel Xeon).", "r²SCAN+rVV10 single point (10 atoms, 5×5×5 k-mesh): 52 s on 4 vCPUs (Intel Xeon).", "Together these used 7.6 vCPU-minutes."]}}